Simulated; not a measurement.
{"formula": "SrInP", "space_group": "P3m1", "property": "band gap", "method": {"name": "HSE06, without phonons or spin–orbit coupling, but for the values that name the coupling", "program": "dft", "known_error": "In our tests on 27 semiconductors to which it gave under 1 eV, HSE06 missed the measured gap by 0.2 eV on average."}, "notes": ["HSE06's band edges were sought on its k-mesh, at points where the ground state's bands lie at or near their edges, and where its own levels pointed to a narrower gap. So a place that symmetry doesn't fix is usually taken from those bands, and is only rough.", "Coordinates of k are in the reciprocal axes of the conventional cell."], "caution": "The crystal's structure or ground state is in some doubt; see the notes after the results.", "values": {"band_gap_eV": 0.86, "gap_type": "indirect", "valence_top_at": "A", "conduction_bottom_at": "near k = (0.4, 0, 0.14)", "least_direct_gap_eV": 0.95, "least_direct_gap_at": "A", "band_gap_with_spin_orbit_eV": 0.85}, "structure": {"cell": {"a": 4.171, "c": 5.595}, "sites": [["Sr", "1a", 0, 0, 0], ["In", "1b", "1/3", "2/3", 0.4578], ["P", "1c", "2/3", "1/3", 0.6816]], "relaxed_in": "r²SCAN+rVV10", "starting_structure": "a calculated one from the Alexandria database"}, "ground_state": {"method": "r²SCAN+rVV10", "program": "dft", "energy_above_hull_meV_per_atom": 97, "band_gap_eV": 0.75, "magnetic_order": "none"}, "notes_on_the_results": {"notes": ["The gap with spin–orbit coupling is HSE06's, less the 0.01 eV that the coupling takes from the gap in r²SCAN on this structure.", "The remaining notes are on the crystal's structure and ground state.", "Another structure of this formula, one from Alexandria in space group P4/nmm, lies 43 meV per atom below the crystal."]}, "run_times": {"this_property": ["HSE06 single point with band energies (3 atoms, 240 k-points, bands at 3 k-points): 16 s on 16 vCPUs (Intel Xeon).", "r²SCAN single point, 2 runs (3 atoms): 6 s (144 k-points) and 10 s (525 k-points) on 4 vCPUs (Intel Xeon).", "r²SCAN single point with band energies, 2 runs (3 atoms, 288 k-points): 8 s (bands at 33 k-points) and 15 s (bands at 210 k-points) on 4 vCPUs (Intel Xeon).", "r²SCAN+SOC single point with band energies (3 atoms, 240 k-points, with a search for the band edges over many further k-points): 20 s on 4 vCPUs (Intel Xeon).", "Together these used 8.2 vCPU-minutes.", "Of these, the runs added for a study of the band edges with spin–orbit coupling (methods run: r²SCAN, r²SCAN+SOC) used 3.9 vCPU-minutes.", "A calculation may also rest on runs that weren't added for it."]}}